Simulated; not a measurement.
{"material": "In₀.₁₈₇₅Al₀.₈₁₂₅N/In₀.₀₆₂₅Al₀.₁₂₅Ga₀.₈₁₂₅N on GaN(0001)", "family": "junctions of wurtzite nitrides and oxides", "design": {"substrate": "GaN", "face": "0001", "first": "In0.1875Al0.8125N", "second": "In0.0625Al0.125Ga0.8125N"}, "junction": "In₀.₁₈₇₅Al₀.₈₁₂₅N/In₀.₀₆₂₅Al₀.₁₂₅Ga₀.₈₁₂₅N on GaN(0001)", "substrate": "GaN", "face": "0001", "method": "VASP 6.6.1, with our DFT code for larger cells. Each layer is strained to the substrate's lattice and relaxed in r²SCAN+rVV10. Its band edges are HSE06's, plus the shift that spin–orbit coupling gives the valence edge in r²SCAN. A superlattice of the two, relaxed in r²SCAN, lines them up. An alloy's conduction edge is the centre of its lowest unfolded valley. For the first layer, our DFT code then relaxed the small cell and several random ones of 256 atoms in r²SCAN+rVV10, under the same strain, and calculated their levels in HSE06. The random cells' mean edges take the place of the small cell's. They are lined up with that cell by the mean potential at their atoms. The two programs' energies are matched at the small cell's highest filled and lowest empty levels, and our DFT code's unfolded weights are scaled to match VASP's in the small cell. The superlattice, the spin–orbit shift and the structures that are shown are the small cell's.", "check_against_measurements": {"summary": "Against ten measured wurtzite junctions, all with GaN or ZnO as one side, changes in the barrier for holes were worse than predicting none. That comes from ScAlN on GaN, which missed a second-hand value (Jin et al., 2020, as quoted by Lonergan et al., 2026) by 0.79 eV. Our DFT code gives the same barrier within 0.01, and the cause is unchecked. Scandium was left out of these rules after that was seen. The other nine missed by 0.07 on average, where their measured barriers average only 0.11 and none is over 0.25, so they miss the bar too. Of four barriers for electrons, two came out at about half the measured value, and one at over twice it. Larger barriers are unchecked, and the gaps weren't scored.", "properties": {"barrier for electrons": {"bar": "missed, with only four measured junctions against the six needed, which were 0.18 eV off on barriers that average 0.33", "least_change_taken_as_resolved": "0.35 eV"}, "barrier for holes": {"bar": "missed, with an error in a change of 0.25 eV, or 0.09 without one junction with scandium, where predicting no change has 0.17 and the bar is half of that", "least_change_taken_as_resolved": "0.35 eV"}}, "failed": {"barrier for holes, counting one junction with scandium, which was then left out of the family": "an error in a change of 0.25 eV, against a bar of 0.09 and 0.17 for predicting no change"}}, "limits": "The atoms are at rest and the interfaces abrupt. Each layer is taken as coherent and uniform, whether or not it could be grown so. This method's gaps are mostly too small, by up to about 0.3 eV in cubic III–V compounds, 0.5 in cubic II–VI ones and 0.9 in ZnO, so it can close a narrow gap that is really open. On this polar face the layers' polarisation gives them fields. The barriers are the steps at the interfaces, without those. In the first layer, the small cell lines indium up in a chain, which tends to lift and split its top valence levels. That is why the edges are from larger cells. The splitting and the structures that are shown, the superlattice's too, have the chain, and aren't the random alloy's. The random cells' standard errors are only from the scatter between them, and their edges aren't known to have converged with their size. In the first layer, the highest level of some random cells is a tail state with little of Γ's weight, and their band itself lies lower. The alloy of the second layer has only its small cell. An alloy's small cell can split its top valence bands without any strain, which lifts its valence edge. The small cell also mixes the valleys, so the conduction edge can lie 0.3 eV or more above the cell's lowest level, and is then uncertain by about 0.1. The line-up is the mean over two cuts of the alloy's cell, of which the first is shown. The check against measurements was made without the larger cells, so it doesn't test that step.", "definition": "A barrier is the step in energy that a carrier meets in passing from the first layer into the second, as the mean of the superlattice's two interfaces. For electrons it is the second layer's conduction edge less the first's, and for holes the first layer's valence edge less the second's.", "barriers_eV": {"HSE06": {"electrons": -0.345, "holes": -0.398}, "HSE06 with spin–orbit coupling": {"electrons": -0.345, "holes": -0.399}}, "alignment_as_calculated": "of type I, with both carriers in the second layer, though its smaller barrier is near enough to zero for the method's error to change the type", "fields_along_0001_in_the_superlattices_layers_MV_per_cm": [2.3, -1.9], "first_layer": {"material": "In0.1875Al0.8125N", "cell": "one special quasirandom structure of 32 atoms, and 12 random cells of 256 for its edges", "unstrained_a_by_Vegards_law_A": 3.184, "mean_strain_in_plane_percent": -0.06, "strain_along_growth_axis_percent": 0.4, "mean_tensile_stress_in_plane_GPa": 0.3, "mean_bond_lengths_A": {"Al–N": 1.908, "In–N": 2.101}, "band_gap_eV": {"HSE06": 3.904, "HSE06 with spin–orbit coupling": 3.908}, "standard_errors_of_the_random_cells_mean_eV": {"valence_edge": 0.02, "conduction_edge": 0.005, "gap": 0.024}, "small_cells_HSE06_valleys_above_its_own_conduction_edge_eV": {"Γ": [0.0], "U": [1.66, 1.71, 1.66], "K": [2.11], "M": [2.46, 2.54, 2.46]}, "small_cells_r2SCAN_splitting_of_top_two_valence_bands_by_strain_and_its_low_symmetry_eV": 0.318, "small_cells_own_highest_level_above_the_valence_edge_eV": 0.244, "structure_before_relaxing": {"cell_A": [[6.364, 0.0, 0.0], [-3.182, 5.511, 0.0], [0.0, 0.0, 10.224]], "symbols": ["In", "N", "Al", "N", "Al", "N", "Al", "N", "Al", "N", "Al", "N", "Al", "N", "Al", "N", "In", "N", "Al", "N", "Al", "N", "Al", "N", "Al", "N", "In", "N", "Al", "N", "Al", "N"], "positions_A": [[0.0, 1.837, 1.278], [0.0, 1.837, 3.195], [1.591, 0.919, 3.834], [1.591, 0.919, 0.639], [0.0, 1.837, 6.39], [0.0, 1.837, 8.307], [1.591, 0.919, 8.946], [1.591, 0.919, 5.751], [-1.591, 4.593, 1.278], [-1.591, 4.593, 3.195], [0.0, 3.674, 3.834], [0.0, 3.674, 0.639], [-1.591, 4.593, 6.39], [-1.591, 4.593, 8.307], [0.0, 3.674, 8.946], [0.0, 3.674, 5.751], [3.182, 1.837, 1.278], [3.182, 1.837, 3.195], [4.773, 0.919, 3.834], [4.773, 0.919, 0.639], [3.182, 1.837, 6.39], [3.182, 1.837, 8.307], [4.773, 0.919, 8.946], [4.773, 0.919, 5.751], [1.591, 4.593, 1.278], [1.591, 4.593, 3.195], [3.182, 3.674, 3.834], [3.182, 3.674, 0.639], [1.591, 4.593, 6.39], [1.591, 4.593, 8.307], [3.182, 3.674, 8.946], [3.182, 3.674, 5.751]]}, "structure_after_relaxing": {"cell_A": [[6.364, 0.0, 0.0], [-3.182, 5.511, 0.0], [0.0, 0.0, 10.261]], "symbols": ["In", "N", "Al", "N", "Al", "N", "Al", "N", "Al", "N", "Al", "N", "Al", "N", "Al", "N", "In", "N", "Al", "N", "Al", "N", "Al", "N", "Al", "N", "In", "N", "Al", "N", "Al", "N"], "positions_A": [[-0.0, 1.834, 1.306], [-0.0, 1.836, 3.461], [1.603, 0.891, 3.937], [1.574, 0.777, 0.466], [-0.0, 1.843, 6.389], [-0.0, 1.852, 8.305], [1.583, 0.904, 8.876], [1.594, 0.895, 5.847], [-1.572, 4.61, 1.198], [-1.461, 4.681, 3.131], [0.0, 3.717, 3.866], [0.0, 3.8, 0.558], [-1.576, 4.587, 6.458], [-1.58, 4.581, 8.331], [0.0, 3.685, 8.922], [-0.0, 3.694, 5.791], [3.182, 1.816, 1.251], [3.182, 1.692, 3.383], [4.761, 0.891, 3.937], [4.79, 0.777, 0.466], [3.182, 1.82, 6.452], [3.182, 1.837, 8.354], [4.781, 0.904, 8.876], [4.77, 0.895, 5.847], [1.572, 4.61, 1.198], [1.461, 4.681, 3.131], [3.182, 3.719, 3.877], [3.182, 3.816, 0.589], [1.576, 4.587, 6.458], [1.58, 4.581, 8.331], [3.182, 3.694, 8.915], [3.182, 3.674, 6.004]]}}, "second_layer": {"material": "In0.0625Al0.125Ga0.8125N", "cell": "one special quasirandom structure of 32 atoms", "unstrained_a_by_Vegards_law_A": 3.194, "mean_strain_in_plane_percent": -0.38, "strain_along_growth_axis_percent": 0.31, "mean_tensile_stress_in_plane_GPa": -1.6, "mean_bond_lengths_A": {"Al–N": 1.896, "Ga–N": 1.948, "In–N": 2.091}, "band_gap_eV": {"HSE06": 3.161, "HSE06 with spin–orbit coupling": 3.163}, "HSE06_valleys_above_conduction_edge_eV": {"Γ": [0.0], "U": [2.12, 2.12, 2.12], "K": [2.96], "M": [3.13, 3.1, 3.08]}, "r2SCAN_splitting_of_top_two_valence_bands_by_strain_and_the_cells_low_symmetry_eV": 0.028, "structure_before_relaxing": {"cell_A": [[6.364, 0.0, 0.0], [-3.182, 5.511, 0.0], [0.0, 0.0, 10.399]], "symbols": ["Al", "N", "Ga", "N", "Ga", "N", "Ga", "N", "Ga", "N", "Al", "N", "Ga", "N", "Ga", "N", "Ga", "N", "Ga", "N", "Ga", "N", "Ga", "N", "Ga", "N", "Ga", "N", "In", "N", "Ga", "N"], "positions_A": [[0.0, 1.837, 1.3], [0.0, 1.837, 3.25], [1.591, 0.919, 3.9], [1.591, 0.919, 0.65], [0.0, 1.837, 6.5], [0.0, 1.837, 8.45], [1.591, 0.919, 9.1], [1.591, 0.919, 5.85], [-1.591, 4.593, 1.3], [-1.591, 4.593, 3.25], [0.0, 3.674, 3.9], [0.0, 3.674, 0.65], [-1.591, 4.593, 6.5], [-1.591, 4.593, 8.45], [0.0, 3.674, 9.1], [0.0, 3.674, 5.85], [3.182, 1.837, 1.3], [3.182, 1.837, 3.25], [4.773, 0.919, 3.9], [4.773, 0.919, 0.65], [3.182, 1.837, 6.5], [3.182, 1.837, 8.45], [4.773, 0.919, 9.1], [4.773, 0.919, 5.85], [1.591, 4.593, 1.3], [1.591, 4.593, 3.25], [3.182, 3.674, 3.9], [3.182, 3.674, 0.65], [1.591, 4.593, 6.5], [1.591, 4.593, 8.45], [3.182, 3.674, 9.1], [3.182, 3.674, 5.85]]}, "structure_after_relaxing": {"cell_A": [[6.364, 0.0, 0.0], [-3.182, 5.511, 0.0], [0.0, 0.0, 10.408]], "symbols": ["Al", "N", "Ga", "N", "Ga", "N", "Ga", "N", "Ga", "N", "Al", "N", "Ga", "N", "Ga", "N", "Ga", "N", "Ga", "N", "Ga", "N", "Ga", "N", "Ga", "N", "Ga", "N", "In", "N", "Ga", "N"], "positions_A": [[0.005, 1.837, 1.309], [0.011, 1.872, 3.201], [1.584, 0.921, 3.892], [1.551, 0.938, 0.661], [-0.008, 1.85, 6.482], [-0.003, 1.843, 8.449], [1.587, 0.919, 9.103], [1.59, 0.919, 5.858], [-1.588, 4.602, 1.311], [-1.556, 4.585, 3.256], [-0.014, 3.659, 3.85], [-0.009, 3.629, 0.699], [-1.581, 4.579, 6.481], [-1.585, 4.589, 8.455], [-0.016, 3.662, 9.159], [-0.094, 3.616, 5.728], [3.173, 1.831, 1.3], [3.171, 1.831, 3.237], [4.781, 0.938, 3.855], [4.81, 0.946, 0.704], [3.191, 1.84, 6.494], [3.187, 1.836, 8.465], [4.779, 0.939, 9.157], [4.775, 1.026, 5.788], [1.588, 4.591, 1.307], [1.557, 4.573, 3.276], [3.197, 3.668, 3.866], [3.19, 3.672, 0.682], [1.578, 4.589, 6.516], [1.587, 4.594, 8.631], [3.199, 3.668, 9.145], [3.274, 3.621, 5.799]]}}, "superlattice_before_relaxing": {"cell_A": [[6.364, 0.0, 0.0], [-3.182, 5.511, 0.0], [0.0, 0.0, 31.003]], "symbols": ["In", "N", "Al", "N", "Al", "N", "Al", "N", "Al", "N", "Al", "N", "Al", "N", "Al", "N", "In", "N", "Al", "N", "Al", "N", "Al", "N", "Al", "N", "In", "N", "Al", "N", "Al", "N", "In", "N", "Al", "N", "Al", "N", "Al", "N", "In", "N", "Al", "N", "Al", "N", "In", "N", "Al", "N", "Ga", "N", "Ga", "N", "Ga", "N", "Ga", "N", "Al", "N", "Ga", "N", "Ga", "N", "Ga", "N", "Ga", "N", "Ga", "N", "Ga", "N", "Ga", "N", "Ga", "N", "In", "N", "Ga", "N", "Al", "N", "Ga", "N", "Ga", "N", "Al", "N", "Ga", "N", "Ga", "N", "Ga", "N", "Ga", "N"], "positions_A": [[-0.0, 1.834, 1.306], [-0.0, 1.836, 3.461], [1.603, 0.891, 3.937], [1.574, 0.777, 0.466], [0.0, 1.843, 6.389], [-0.0, 1.852, 8.305], [1.583, 0.904, 8.876], [1.594, 0.895, 5.847], [-1.572, 4.61, 1.198], [-1.461, 4.681, 3.131], [-0.0, 3.717, 3.866], [0.0, 3.8, 0.558], [-1.576, 4.587, 6.458], [-1.58, 4.581, 8.331], [0.0, 3.685, 8.922], [0.0, 3.694, 5.791], [3.182, 1.816, 1.251], [3.182, 1.692, 3.383], [4.761, 0.891, 3.937], [4.79, 0.777, 0.466], [3.182, 1.82, 6.452], [3.182, 1.837, 8.354], [4.781, 0.904, 8.876], [4.77, 0.895, 5.847], [1.572, 4.61, 1.198], [1.461, 4.681, 3.131], [3.182, 3.719, 3.877], [3.182, 3.816, 0.589], [1.576, 4.587, 6.458], [1.58, 4.581, 8.331], [3.182, 3.694, 8.915], [3.182, 3.674, 6.004], [-0.0, 1.834, 11.567], [-0.0, 1.836, 13.722], [1.603, 0.891, 14.198], [1.574, 0.777, 10.727], [-1.572, 4.61, 11.459], [-1.461, 4.681, 13.392], [-0.0, 3.717, 14.127], [0.0, 3.8, 10.818], [3.182, 1.816, 11.512], [3.182, 1.692, 13.644], [4.761, 0.891, 14.198], [4.79, 0.777, 10.727], [1.572, 4.61, 11.459], [1.461, 4.681, 13.392], [3.182, 3.719, 14.138], [3.182, 3.816, 10.85], [0.005, 1.837, 16.7], [0.011, 1.872, 18.593], [1.584, 0.921, 19.284], [1.551, 0.938, 16.052], [-0.008, 1.85, 21.873], [-0.003, 1.843, 23.84], [1.587, 0.919, 24.494], [1.59, 0.919, 21.249], [-1.588, 4.602, 16.702], [-1.556, 4.585, 18.647], [-0.014, 3.659, 19.241], [-0.009, 3.629, 16.09], [-1.581, 4.579, 21.872], [-1.585, 4.589, 23.846], [-0.016, 3.662, 24.55], [-0.094, 3.616, 21.119], [3.173, 1.831, 16.691], [3.171, 1.831, 18.629], [4.781, 0.938, 19.246], [4.81, 0.946, 16.095], [3.191, 1.84, 21.885], [3.187, 1.836, 23.857], [4.779, 0.939, 24.549], [4.775, 1.026, 21.179], [1.588, 4.591, 16.698], [1.557, 4.573, 18.667], [3.197, 3.668, 19.258], [3.19, 3.672, 16.073], [1.578, 4.589, 21.907], [1.587, 4.594, 24.023], [3.199, 3.668, 24.536], [3.274, 3.621, 21.191], [0.005, 1.837, 27.108], [0.011, 1.872, 29.0], [1.584, 0.921, 29.692], [1.551, 0.938, 26.46], [-1.588, 4.602, 27.11], [-1.556, 4.585, 29.055], [-0.014, 3.659, 29.649], [-0.009, 3.629, 26.498], [3.173, 1.831, 27.099], [3.171, 1.831, 29.036], [4.781, 0.938, 29.654], [4.81, 0.946, 26.503], [1.588, 4.591, 27.106], [1.557, 4.573, 29.075], [3.197, 3.668, 29.666], [3.19, 3.672, 26.481]]}, "superlattice_after_relaxing": {"cell_A": [[6.364, 0.0, 0.0], [-3.182, 5.511, 0.0], [0.0, 0.0, 31.003]], "symbols": ["In", "N", "Al", "N", "Al", "N", "Al", "N", "Al", "N", "Al", "N", "Al", "N", "Al", "N", "In", "N", "Al", "N", "Al", "N", "Al", "N", "Al", "N", "In", "N", "Al", "N", "Al", "N", "In", "N", "Al", "N", "Al", "N", "Al", "N", "In", "N", "Al", "N", "Al", "N", "In", "N", "Al", "N", "Ga", "N", "Ga", "N", "Ga", "N", "Ga", "N", "Al", "N", "Ga", "N", "Ga", "N", "Ga", "N", "Ga", "N", "Ga", "N", "Ga", "N", "Ga", "N", "Ga", "N", "In", "N", "Ga", "N", "Al", "N", "Ga", "N", "Ga", "N", "Al", "N", "Ga", "N", "Ga", "N", "Ga", "N", "Ga", "N"], "positions_A": [[-0.0, 1.848, 1.323], [-0.001, 1.837, 3.473], [1.603, 0.892, 3.951], [1.575, 0.777, 0.514], [-0.001, 1.841, 6.399], [-0.002, 1.85, 8.304], [1.583, 0.901, 8.873], [1.591, 0.894, 5.852], [-1.561, 4.609, 1.228], [-1.455, 4.68, 3.149], [-0.0, 3.715, 3.89], [0.001, 3.807, 0.54], [-1.579, 4.585, 6.464], [-1.582, 4.58, 8.328], [-0.002, 3.685, 8.92], [-0.001, 3.692, 5.801], [3.185, 1.817, 1.281], [3.182, 1.695, 3.404], [4.76, 0.892, 3.952], [4.792, 0.776, 0.507], [3.18, 1.819, 6.456], [3.18, 1.837, 8.349], [4.777, 0.901, 8.872], [4.77, 0.894, 5.853], [1.563, 4.61, 1.227], [1.454, 4.681, 3.149], [3.181, 3.724, 3.888], [3.183, 3.825, 0.66], [1.576, 4.585, 6.464], [1.578, 4.58, 8.328], [3.18, 3.693, 8.915], [3.181, 3.674, 6.007], [-0.003, 1.831, 11.544], [-0.004, 1.834, 13.685], [1.594, 0.89, 14.164], [1.575, 0.773, 10.716], [-1.575, 4.607, 11.449], [-1.465, 4.675, 13.374], [-0.002, 3.71, 14.102], [-0.003, 3.799, 10.806], [3.18, 1.815, 11.502], [3.18, 1.69, 13.627], [4.763, 0.889, 14.17], [4.784, 0.772, 10.715], [1.569, 4.607, 11.449], [1.458, 4.677, 13.373], [3.178, 3.718, 14.127], [3.179, 3.815, 10.838], [0.0, 1.836, 16.655], [0.007, 1.878, 18.571], [1.577, 0.924, 19.284], [1.551, 0.91, 16.057], [-0.005, 1.845, 21.884], [0.001, 1.843, 23.846], [1.592, 0.923, 24.493], [1.588, 0.92, 21.251], [-1.568, 4.595, 16.743], [-1.545, 4.582, 18.68], [-0.016, 3.65, 19.266], [-0.0, 3.649, 16.02], [-1.582, 4.58, 21.866], [-1.582, 4.595, 23.841], [-0.013, 3.666, 24.531], [-0.093, 3.608, 21.138], [3.175, 1.798, 16.708], [3.173, 1.816, 18.646], [4.786, 0.942, 19.257], [4.807, 0.907, 16.069], [3.191, 1.839, 21.881], [3.188, 1.838, 23.853], [4.78, 0.944, 24.54], [4.781, 1.03, 21.19], [1.563, 4.589, 16.763], [1.545, 4.572, 18.716], [3.198, 3.659, 19.255], [3.178, 3.674, 16.241], [1.582, 4.589, 21.898], [1.591, 4.6, 24.016], [3.203, 3.67, 24.516], [3.276, 3.618, 21.193], [0.006, 1.85, 27.094], [0.006, 1.899, 28.992], [1.581, 0.913, 29.611], [1.558, 0.945, 26.467], [-1.585, 4.594, 27.084], [-1.556, 4.57, 29.026], [0.004, 3.694, 29.64], [-0.006, 3.632, 26.473], [3.182, 1.849, 27.096], [3.182, 1.862, 29.047], [4.788, 0.912, 29.601], [4.812, 0.955, 26.497], [1.592, 4.59, 27.064], [1.561, 4.568, 29.014], [3.183, 3.711, 29.679], [3.195, 3.676, 26.455]]}, "run_times": ["r²SCAN+rVV10 relaxation of the 32-atom cell in our DFT code (32 atoms): 11 s on 16 vCPUs (AMD EPYC).", "HSE06 levels of the 32-atom cell in our DFT code (32 atoms): 21 s on 16 vCPUs (AMD EPYC).", "r²SCAN+rVV10 relaxation of a random cell of 256 atoms in our DFT code, 12 runs (256 atoms): 112 to 418 s each on 32 vCPUs (AMD EPYC, Intel Xeon).", "HSE06 levels of a random cell of 256 atoms in our DFT code, 12 runs (256 atoms): 11 to 21 s each on one H200."]}